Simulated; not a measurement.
{"material": "monolayer GeS on Td-MoTe₂", "family": "contacts to monolayer semiconductors", "design": {"channel": "GeS", "contact": "Td-MoTe2", "face": null}, "system": "monolayer GeS on Td-MoTe₂", "channel": "GeS", "contact": "Td-MoTe₂", "contact_structure": "Td, of 1T′ sheets", "contact_face": "(001)", "method": "One unstrained sheet on a slab of the contact, relaxed in r²SCAN+rVV10 by our DFT code, with 0.1 eV of Gaussian smearing, from a structure that the learned potential PET-MAD had chosen and relaxed. The free sheet's HSE06 band edges, with spin–orbit shifts from r²SCAN in VASP, are placed by the electrostatic potential at the sheet's innermost atoms. The values are the cells' weighted mean.", "check_against_measurements": {"summary": "Against published spectra of 18 monolayers on clean conductors (such as those of Bruix et al.), hole barriers were 0.20 eV off (root mean square, and 0.64 at worst), and the change from one channel to another 0.13 eV off, while three monolayer transistors' electron barriers (Xing et al. and Liu et al.) were 0.16 to 0.63 eV under the calculated ones. The change from one contact to another is much less sure: in those spectra it was 0.23 eV off, no better than predicting no change (0.20), and in devices, mostly of thicker flakes that were calculated as one sheet, it was 0.34 eV off against 0.42, a gain that rests on one laboratory's series, with only 5 of 14 large calculated changes measured at half their size or more. One more measured contact gave no result, as its relaxation didn't settle. A later comparison, with one spectrum each of MoSSe, WSSe, PtTe₂, phosphorene, arsenene and PbI₂ (such as that of Sakano et al.), was worse: their hole barriers were 0.38 eV off (0.73 for phosphorene), and a change of channel 0.41 eV, against 0.73 for predicting none. Beyond those, only the dichalcogenides of Mo and W, PtSe₂, InSe and GaSe were compared. The other properties, the metallic compounds and most of the other contacts weren't.", "properties": {"electron barrier": {"bar": "missed, with an error of 0.23 eV in a change of contact in spectra, against 0.20 for predicting no change, though it met the bar in devices and, over all the spectra, for a change of channel", "least_change_taken_as_resolved": "0.45 eV"}, "hole barrier": {"bar": "missed, with an error of 0.23 eV in a change of contact in spectra, against 0.20 for predicting no change, though it met the bar in devices and, over all the spectra, for a change of channel", "least_change_taken_as_resolved": "0.45 eV"}}, "failed": {"a barrier's change between two contacts, against spectra": "an error in a change of 0.23 eV, against a bar of 0.40 and 0.20 for predicting no change, though it beat that against devices"}}, "limits": "This is an ideal, clean and static contact to an undoped sheet, unlike a metal that is evaporated straight onto one. The free sheet's edges are moved rigidly, which leaves out the contact's screening of the gap and the mixing of their states. Barriers read from transistors can be far lower. Only pure Fe, Co and Ni have spin, and no charge density wave is looked for, though a contact's free top layer can relax into one. The sheet can shift one thin slab's work function by up to about 0.3 eV.", "definitions": "The electron barrier is the sheet's conduction edge less the Fermi level, and the hole barrier the Fermi level less its valence edge. The spacing is between the two facing planes of atoms. The work of separation parts the two without letting either relax.", "free_sheet": {"structure": "puckered", "lattice_A": [3.532, 4.607], "ionisation_energy_eV": 5.555, "electron_affinity_eV": 3.155}, "values": {"electron_barrier_eV": 1.64, "hole_barrier_eV": 0.76, "work_function_of_slab_underside_eV": 4.787, "vacuum_level_change_on_adding_sheet_eV": 0.049, "rigid_work_of_separation_J_per_m2": 0.311, "spacing_between_outer_planes_A": 3.178}, "cells": [{"contact_thickness": "2 layers", "contact_strains": [0.0115, -0.0284], "area_A2": 65.09, "weight": 0.455, "values": {"electron_barrier_eV": 1.671, "hole_barrier_eV": 0.729, "work_function_of_slab_underside_eV": 4.817, "vacuum_level_change_on_adding_sheet_eV": 0.054, "rigid_work_of_separation_J_per_m2": 0.326, "spacing_between_outer_planes_A": 3.135}, "largest_force_eV_per_A": 0.03, "structure_from_learned_potential": {"cell_A": [[3.532, 0.0, 0.0], [0.0, 18.427, 0.0], [0.0, 0.0, 31.523]], "symbols": ["Ge", "Ge", "S", "S", "Ge", "Ge", "S", "S", "Ge", "Ge", "S", "S", "Ge", "Ge", "S", "S", "Te", "Te", "Te", "Te", "Te", "Te", "Mo", "Mo", "Mo", "Mo", "Mo", "Mo", "Te", "Te", "Te", "Te", "Te", "Te", "Te", "Te", "Te", "Te", "Te", "Te", "Mo", "Mo", "Mo", "Mo", "Mo", "Mo", "Te", "Te", "Te", "Te", "Te", "Te"], "positions_A": [[1.803, 3.25, 21.787], [3.564, 5.428, 24.522], [1.799, 3.83, 24.146], [3.568, 6.141, 22.224], [1.804, 7.735, 21.836], [3.566, 10.13, 24.391], [1.801, 8.515, 24.112], [3.567, 10.764, 22.065], [1.802, 12.378, 21.753], [3.568, 14.75, 24.283], [1.803, 13.123, 24.039], [3.566, 15.332, 21.934], [1.801, 16.938, 21.587], [3.566, 19.256, 24.29], [1.801, 17.665, 23.9], [3.567, 20.049, 22.021], [0.014, 12.563, 18.516], [0.009, 6.434, 18.513], [0.014, 0.28, 18.48], [1.772, 9.515, 17.96], [1.772, 3.368, 17.926], [1.775, 15.665, 17.961], [1.778, 11.944, 16.552], [1.775, 5.808, 16.547], [1.779, 18.084, 16.52], [0.013, 14.17, 16.353], [0.009, 8.029, 16.34], [0.012, 1.88, 16.312], [0.01, 10.454, 14.948], [0.009, 4.316, 14.939], [0.013, 16.58, 14.93], [1.778, 13.544, 14.384], [1.774, 7.405, 14.371], [1.777, 1.254, 14.342], [1.766, 10.504, 11.149], [1.766, 4.361, 11.149], [1.766, 16.646, 11.149], [0.0, 13.545, 10.57], [0.0, 7.402, 10.57], [0.0, 1.26, 10.57], [0.0, 11.132, 9.176], [0.0, 4.99, 9.176], [0.0, 17.274, 9.176], [1.766, 8.922, 8.969], [1.766, 2.78, 8.969], [1.766, 15.064, 8.969], [1.766, 12.653, 7.553], [1.766, 6.511, 7.553], [1.766, 0.369, 7.553], [0.0, 9.542, 7.0], [0.0, 3.4, 7.0], [0.0, 15.684, 7.0]]}, "structure_after_dft": {"cell_A": [[3.532, 0.0, 0.0], [0.0, 18.427, 0.0], [0.0, 0.0, 31.523]], "symbols": ["Ge", "Ge", "S", "S", "Ge", "Ge", "S", "S", "Ge", "Ge", "S", "S", "Ge", "Ge", "S", "S", "Te", "Te", "Te", "Te", "Te", "Te", "Mo", "Mo", "Mo", "Mo", "Mo", "Mo", "Te", "Te", "Te", "Te", "Te", "Te", "Te", "Te", "Te", "Te", "Te", "Te", "Mo", "Mo", "Mo", "Mo", "Mo", "Mo", "Te", "Te", "Te", "Te", "Te", "Te"], "positions_A": [[1.797, 3.33, 21.643], [3.563, 5.398, 24.431], [1.797, 3.812, 24.037], [3.561, 6.158, 22.148], [1.794, 7.749, 21.772], [3.559, 10.156, 24.246], [1.793, 8.533, 24.046], [3.556, 10.717, 21.896], [1.79, 12.328, 21.574], [3.557, 14.776, 23.998], [1.791, 13.145, 23.834], [3.557, 15.322, 21.631], [1.791, 16.941, 21.334], [3.561, 19.248, 24.038], [1.794, 17.663, 23.65], [3.563, 20.115, 21.792], [0.009, 12.56, 18.442], [0.007, 6.388, 18.486], [0.007, 0.239, 18.411], [1.774, 9.523, 17.917], [1.772, 3.343, 17.873], [1.773, 15.662, 17.847], [1.774, 11.939, 16.499], [1.773, 5.796, 16.528], [1.773, 18.082, 16.455], [0.006, 14.148, 16.266], [0.007, 8.01, 16.327], [0.006, 1.867, 16.261], [0.007, 10.429, 14.941], [0.006, 4.317, 14.938], [0.006, 16.576, 14.892], [1.772, 13.528, 14.315], [1.773, 7.411, 14.369], [1.772, 1.279, 14.297], [1.766, 10.504, 11.342], [1.766, 4.361, 11.342], [1.766, 16.646, 11.342], [0.0, 13.545, 10.741], [0.0, 7.402, 10.741], [0.0, 1.26, 10.741], [0.0, 11.132, 9.387], [0.0, 4.99, 9.387], [0.0, 17.274, 9.387], [1.766, 8.922, 9.168], [1.766, 2.78, 9.168], [1.766, 15.064, 9.168], [1.766, 12.653, 7.791], [1.766, 6.511, 7.791], [1.766, 0.369, 7.791], [0.0, 9.542, 7.217], [0.0, 3.4, 7.217], [0.0, 15.684, 7.217]]}}, {"contact_thickness": "2 layers", "contact_strains": [0.0316, -0.0175], "area_A2": 179.0, "weight": 0.545, "values": {"electron_barrier_eV": 1.614, "hole_barrier_eV": 0.786, "work_function_of_slab_underside_eV": 4.762, "vacuum_level_change_on_adding_sheet_eV": 0.045, "rigid_work_of_separation_J_per_m2": 0.298, "spacing_between_outer_planes_A": 3.213}, "largest_force_eV_per_A": 0.007, "structure_from_learned_potential": {"cell_A": [[-10.597, 9.213, 0.0], [-3.532, -13.82, 0.0], [0.0, 0.0, 31.133]], "symbols": ["Ge", "Ge", "S", "S", "Ge", "Ge", "S", "S", "Ge", "Ge", "S", "S", "Ge", "Ge", "S", "S", "Ge", "Ge", "S", "S", "Ge", "Ge", "S", "S", "Ge", "Ge", "S", "S", "Ge", "Ge", "S", "S", "Ge", "Ge", "S", "S", "Ge", "Ge", "S", "S", "Ge", "Ge", "S", "S", "Te", "Te", "Te", "Te", "Te", "Te", "Te", "Te", "Te", "Te", "Te", "Te", "Te", "Te", "Te", "Te", "Mo", "Mo", "Mo", "Mo", "Mo", "Mo", "Mo", "Mo", "Mo", "Mo", "Mo", "Mo", "Mo", "Mo", "Mo", "Mo", "Te", "Te", "Te", "Te", "Te", "Te", "Te", "Te", "Te", "Te", "Te", "Te", "Te", "Te", "Te", "Te", "Te", "Te", "Te", "Te", "Te", "Te", "Te", "Te", "Te", "Te", "Te", "Te", "Te", "Te", "Te", "Te", "Mo", "Mo", "Mo", "Mo", "Mo", "Mo", "Mo", "Mo", "Mo", "Mo", "Mo", "Mo", "Mo", "Mo", "Mo", "Mo", "Te", "Te", "Te", "Te", "Te", "Te", "Te", "Te", "Te", "Te", "Te", "Te", "Te", "Te", "Te", "Te"], "positions_A": [[-19.268, -3.717, 21.426], [-17.519, -1.39, 24.078], [-19.273, -3.001, 23.734], [-17.514, -0.685, 21.769], [-19.28, 0.944, 21.511], [-17.501, 3.232, 24.087], [-19.273, 1.616, 23.832], [-17.503, 3.892, 21.762], [-19.289, 5.48, 21.435], [-17.525, 7.82, 24.094], [-19.27, 6.192, 23.744], [-17.51, 8.506, 21.782], [-15.743, -8.323, 21.456], [-13.975, -6.033, 24.133], [-15.748, -7.622, 23.776], [-13.969, -5.348, 21.828], [-15.719, -3.726, 21.498], [-13.979, -1.399, 24.093], [-15.75, -3.008, 23.792], [-13.988, -0.73, 21.783], [-15.732, 0.912, 21.453], [-13.985, 3.207, 24.114], [-15.747, 1.605, 23.772], [-13.982, 3.896, 21.802], [-15.738, 5.526, 21.509], [-13.967, 7.828, 24.091], [-15.744, 6.22, 23.816], [-13.97, 8.486, 21.772], [-12.238, -8.333, 21.48], [-10.461, -6.005, 24.112], [-12.211, -7.642, 23.792], [-10.446, -5.35, 21.79], [-12.209, -3.736, 21.458], [-10.44, -1.422, 24.11], [-12.213, -3.013, 23.766], [-10.442, -0.718, 21.812], [-12.212, 0.884, 21.512], [-10.46, 3.212, 24.104], [-12.221, 1.586, 23.812], [-10.462, 3.862, 21.784], [-8.68, 0.913, 21.492], [-6.904, 3.22, 24.08], [-8.678, 1.614, 23.803], [-6.912, 3.906, 21.767], [-1.781, -6.811, 18.203], [-0.034, 0.07, 18.188], [-4.459, -4.557, 18.172], [-2.677, 2.373, 18.206], [-7.078, -2.23, 18.216], [-5.343, 4.655, 18.178], [-9.752, 0.062, 18.186], [-7.959, 7.007, 18.208], [-13.264, -1.071, 17.629], [-11.494, 5.835, 17.605], [-5.314, -7.992, 17.595], [-3.549, -1.08, 17.621], [-7.975, -5.679, 17.627], [-6.2, 1.222, 17.613], [-10.614, -3.382, 17.618], [-8.858, 3.539, 17.632], [-11.532, 0.733, 16.256], [-9.72, 7.608, 16.26], [-3.534, -6.224, 16.247], [-1.809, 0.721, 16.252], [-6.236, -3.88, 16.251], [-4.422, 2.989, 16.253], [-8.833, -1.613, 16.265], [-7.122, 5.339, 16.256], [-11.204, 3.514, 16.047], [-12.99, -3.389, 16.058], [-3.272, -3.399, 16.053], [-5.018, -10.321, 16.055], [-5.903, -1.103, 16.057], [-7.696, -8.001, 16.058], [-8.578, 1.217, 16.062], [-10.32, -5.702, 16.051], [-3.279, -8.538, 14.696], [-1.512, -1.622, 14.729], [-5.934, -6.23, 14.731], [-4.164, 0.676, 14.7], [-8.582, -3.922, 14.699], [-6.817, 2.989, 14.736], [-11.225, -1.617, 14.739], [-9.463, 5.294, 14.698], [-10.33, 1.846, 14.104], [-12.095, -5.053, 14.115], [-2.38, -5.058, 14.106], [-4.146, -11.976, 14.101], [-5.031, -2.762, 14.104], [-6.794, -9.666, 14.117], [-7.68, -0.449, 14.122], [-9.45, -7.37, 14.104], [-12.319, -0.184, 11.094], [-10.553, 6.726, 11.094], [-4.371, -7.094, 11.094], [-2.605, -0.184, 11.094], [-7.021, -4.791, 11.094], [-5.254, 2.119, 11.094], [-9.67, -2.487, 11.094], [-7.904, 4.423, 11.094], [-11.458, 3.248, 10.487], [-13.224, -3.662, 10.487], [-3.51, -3.662, 10.487], [-5.276, -10.572, 10.487], [-6.159, -1.358, 10.487], [-7.925, -8.268, 10.487], [-8.808, 0.945, 10.487], [-10.575, -5.965, 10.487], [-2.595, -7.774, 9.142], [-0.829, -0.864, 9.142], [-5.244, -5.471, 9.142], [-3.478, 1.439, 9.142], [-7.894, -3.168, 9.142], [-6.127, 3.742, 9.142], [-10.543, -0.864, 9.142], [-8.777, 6.046, 9.142], [-2.859, -10.584, 8.949], [-1.092, -3.674, 8.949], [-5.508, -8.28, 8.949], [-3.742, -1.37, 8.949], [-8.158, -5.977, 8.949], [-6.391, 0.933, 8.949], [-10.807, -3.674, 8.949], [-9.041, 3.237, 8.949], [-10.774, 1.428, 7.569], [-12.54, -5.482, 7.569], [-2.826, -5.482, 7.569], [-4.592, -12.392, 7.569], [-5.475, -3.178, 7.569], [-7.241, -10.088, 7.569], [-8.124, -0.875, 7.569], [-9.891, -7.785, 7.569], [-3.738, -8.967, 7.0], [-1.972, -2.057, 7.0], [-6.387, -6.664, 7.0], [-4.621, 0.246, 7.0], [-9.037, -4.36, 7.0], [-7.27, 2.55, 7.0], [-11.686, -2.057, 7.0], [-9.92, 4.853, 7.0]]}, "structure_after_dft": {"cell_A": [[-10.597, 9.213, 0.0], [-3.532, -13.82, 0.0], [0.0, 0.0, 31.133]], "symbols": ["Ge", "Ge", "S", "S", "Ge", "Ge", "S", "S", "Ge", "Ge", "S", "S", "Ge", "Ge", "S", "S", "Ge", "Ge", "S", "S", "Ge", "Ge", "S", "S", "Ge", "Ge", "S", "S", "Ge", "Ge", "S", "S", "Ge", "Ge", "S", "S", "Ge", "Ge", "S", "S", "Ge", "Ge", "S", "S", "Te", "Te", "Te", "Te", "Te", "Te", "Te", "Te", "Te", "Te", "Te", "Te", "Te", "Te", "Te", "Te", "Mo", "Mo", "Mo", "Mo", "Mo", "Mo", "Mo", "Mo", "Mo", "Mo", "Mo", "Mo", "Mo", "Mo", "Mo", "Mo", "Te", "Te", "Te", "Te", "Te", "Te", "Te", "Te", "Te", "Te", "Te", "Te", "Te", "Te", "Te", "Te", "Te", "Te", "Te", "Te", "Te", "Te", "Te", "Te", "Te", "Te", "Te", "Te", "Te", "Te", "Te", "Te", "Mo", "Mo", "Mo", "Mo", "Mo", "Mo", "Mo", "Mo", "Mo", "Mo", "Mo", "Mo", "Mo", "Mo", "Mo", "Mo", "Te", "Te", "Te", "Te", "Te", "Te", "Te", "Te", "Te", "Te", "Te", "Te", "Te", "Te", "Te", "Te"], "positions_A": [[-19.25, -3.712, 21.338], [-17.517, -1.381, 23.959], [-19.268, -2.997, 23.652], [-17.513, -0.67, 21.644], [-19.288, 0.967, 21.441], [-17.501, 3.23, 23.979], [-19.276, 1.612, 23.766], [-17.503, 3.887, 21.643], [-19.296, 5.475, 21.346], [-17.523, 7.818, 23.977], [-19.259, 6.184, 23.666], [-17.503, 8.514, 21.656], [-15.753, -8.312, 21.399], [-13.976, -6.041, 24.063], [-15.751, -7.628, 23.729], [-13.967, -5.36, 21.756], [-15.719, -3.741, 21.435], [-13.978, -1.406, 23.988], [-15.757, -3.008, 23.723], [-13.988, -0.74, 21.674], [-15.719, 0.928, 21.384], [-13.985, 3.202, 24.024], [-15.751, 1.6, 23.714], [-13.982, 3.89, 21.707], [-15.742, 5.529, 21.44], [-13.972, 7.82, 23.999], [-15.749, 6.211, 23.752], [-13.967, 8.475, 21.672], [-12.257, -8.337, 21.42], [-10.465, -6.007, 24.0], [-12.21, -7.647, 23.741], [-10.457, -5.354, 21.666], [-12.222, -3.728, 21.388], [-10.428, -1.435, 24.029], [-12.21, -3.02, 23.7], [-10.431, -0.728, 21.736], [-12.207, 0.865, 21.457], [-10.462, 3.206, 23.996], [-12.223, 1.578, 23.758], [-10.478, 3.853, 21.67], [-8.679, 0.927, 21.425], [-6.895, 3.223, 23.972], [-8.673, 1.612, 23.735], [-6.916, 3.91, 21.658], [-1.795, -6.85, 18.191], [-0.03, 0.034, 18.191], [-4.45, -4.598, 18.184], [-2.682, 2.334, 18.201], [-7.081, -2.274, 18.207], [-5.334, 4.611, 18.184], [-9.75, 0.028, 18.188], [-7.957, 6.968, 18.2], [-13.225, -1.098, 17.629], [-11.449, 5.804, 17.612], [-5.279, -8.02, 17.603], [-3.512, -1.106, 17.629], [-7.935, -5.711, 17.629], [-6.168, 1.195, 17.617], [-10.572, -3.408, 17.625], [-8.818, 3.509, 17.631], [-11.499, 0.705, 16.258], [-9.714, 7.604, 16.259], [-3.539, -6.222, 16.241], [-1.778, 0.695, 16.259], [-6.194, -3.915, 16.26], [-4.421, 2.982, 16.25], [-8.832, -1.616, 16.265], [-7.083, 5.307, 16.263], [-11.211, 3.502, 16.047], [-12.972, -3.409, 16.063], [-3.256, -3.418, 16.062], [-5.028, -10.33, 16.057], [-5.907, -1.116, 16.062], [-7.682, -8.025, 16.062], [-8.566, 1.197, 16.062], [-10.323, -5.712, 16.052], [-3.286, -8.535, 14.716], [-1.518, -1.619, 14.728], [-5.944, -6.23, 14.723], [-4.169, 0.676, 14.721], [-8.582, -3.92, 14.722], [-6.824, 2.987, 14.73], [-11.231, -1.616, 14.732], [-9.464, 5.296, 14.719], [-10.305, 1.853, 14.112], [-12.071, -5.051, 14.114], [-2.357, -5.052, 14.105], [-4.12, -11.969, 14.116], [-5.004, -2.757, 14.119], [-6.773, -9.667, 14.115], [-7.655, -0.451, 14.122], [-9.424, -7.363, 14.117], [-12.319, -0.184, 11.165], [-10.553, 6.726, 11.165], [-4.371, -7.094, 11.165], [-2.605, -0.184, 11.165], [-7.021, -4.791, 11.165], [-5.254, 2.119, 11.165], [-9.67, -2.487, 11.165], [-7.904, 4.423, 11.165], [-11.458, 3.248, 10.553], [-13.224, -3.662, 10.553], [-3.51, -3.662, 10.553], [-5.276, -10.572, 10.553], [-6.159, -1.358, 10.553], [-7.925, -8.268, 10.553], [-8.808, 0.945, 10.553], [-10.575, -5.965, 10.553], [-2.595, -7.774, 9.221], [-0.829, -0.864, 9.221], [-5.244, -5.471, 9.221], [-3.478, 1.439, 9.221], [-7.894, -3.168, 9.221], [-6.127, 3.742, 9.221], [-10.543, -0.864, 9.221], [-8.777, 6.046, 9.221], [-2.859, -10.584, 9.016], [-1.092, -3.674, 9.016], [-5.508, -8.28, 9.016], [-3.742, -1.37, 9.016], [-8.158, -5.977, 9.016], [-6.391, 0.933, 9.016], [-10.807, -3.674, 9.016], [-9.041, 3.237, 9.016], [-10.774, 1.428, 7.661], [-12.54, -5.482, 7.661], [-2.826, -5.482, 7.661], [-4.592, -12.392, 7.661], [-5.475, -3.178, 7.661], [-7.241, -10.088, 7.661], [-8.124, -0.875, 7.661], [-9.891, -7.785, 7.661], [-3.738, -8.967, 7.076], [-1.972, -2.057, 7.076], [-6.387, -6.664, 7.076], [-4.621, 0.246, 7.076], [-9.037, -4.36, 7.076], [-7.27, 2.55, 7.076], [-11.686, -2.057, 7.076], [-9.92, 4.853, 7.076]]}}], "run_times": ["starting structure from the learned potential PET-MAD, 2 runs (52 to 140 atoms): 34 s each on 16 vCPUs (AMD EPYC).", "r²SCAN+rVV10 relaxation in our DFT code (52 atoms): 533 s on 16 vCPUs (AMD EPYC).", "r²SCAN+rVV10 single point in our DFT code (52 atoms): 150 s on 16 vCPUs (AMD EPYC).", "r²SCAN+rVV10 single points on the whole and its two parts in our DFT code (52 atoms): 289 s on 16 vCPUs (Intel Xeon).", "r²SCAN+rVV10 relaxation in our DFT code (140 atoms): 4,325 s on 60 vCPUs (Intel Xeon).", "r²SCAN+rVV10 single point in our DFT code (140 atoms): 309 s on 60 vCPUs (Intel Xeon).", "r²SCAN+rVV10 single points on the whole and its two parts in our DFT code (140 atoms): 513 s on 60 vCPUs (AMD EPYC)."]}